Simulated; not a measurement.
{"formula": "Ba2Ag5AmS6", "space_group": "C2/m", "property": "electric field gradients and quadrupole couplings", "method": {"name": "r²SCAN", "program": "dft", "known_error": "In our tests on 74 crystals, none a known magnet or with a U, 83 quadrupole couplings lay typically 10% from the measured ones, but small ones can be far off, and in four salts with nearly degenerate d orbitals Fe's Mössbauer splittings were mostly 1.6 to 3 times too large."}, "notes": ["The gradients are for atoms at rest. Vzz is the tensor's principal value of largest size. A coupling is the size of eQVzz/h, for the isotope's tabulated quadrupole moment Q (Stone, IAEA, INDC(NDS)-0833, 2021). A site's number counts its element's sites in the structure's order.", "Spin–orbit coupling is left out, which can move the gradients at and beside Am. In our tests it moved some heavy elements' by next to nothing, and Bi's in Bi₂Se₃ by over half.", "The gradients are those of the magnetic state, whose order, uneven filling of the orbitals or slight distortion can give a site a gradient or an asymmetry that the structure's symmetry forbids. Where it makes a site's atoms differ, the largest is given. An NQR line leaves out the hyperfine field of that order, which would split it.", "The remaining notes are on the crystal's structure and ground state.", "Nearly all the compounds of Am from which the hull is built are copies of like elements' compounds, so a missing competing phase is likelier than usual.", "A partly filled 5f shell has several states in r²SCAN, and a calculation can end in one that is up to 0.1 eV per atom above the lowest, with another gap and another ranking of the magnetic orders. In our tests against measurement, r²SCAN bound trivalent americium too weakly, by about 0.8 eV for each Am atom, and tetravalent by 0.4. So it can make americium divalent where it really isn't.", "The ground state's moments on americium are the spins alone, without the orbital moments that spin–orbit coupling brings. In trivalent americium, the usual kind, the orbital moment cancels the spin, so americium may really have no moment.", "r²SCAN puts the filled 5f levels of americium too high and the empty ones too low, which can close a gap, and then makes its magnetic order unreliable.", "r²SCAN can give a metal moments that are too large, or that the real one lacks, and can choose the wrong order."], "caution": "Some of these results are doubtful; see the notes after them.", "structure": {"cell": {"a": 13.995, "b": 4.229, "c": 11.181, "beta": 94.63}, "sites": [["Ag", "2a", 0, 0, 0], ["Ag", "4i", 0.0192, 0, 0.2542], ["Ag", "4i", 0.3556, 0, 0.0389], ["Ba", "4i", 0.2525, 0, 0.705], ["Am", "2d", 0, 0.5, 0.5], ["S", "4i", 0.1279, 0, 0.452], ["S", "4i", 0.1581, 0, 0.1], ["S", "4i", 0.4131, 0, 0.263]], "relaxed_in": "r²SCAN", "starting_structure": "a guess, made by putting other elements into another crystal's structure, with its cell estimated from like compounds, by learned potentials and a fit to DFT's volumes"}, "values": {"sites": {"Ag1": {"Vzz_1e21_V_per_m2": -15.3, "asymmetry": 0.21}, "Ag2": {"Vzz_1e21_V_per_m2": 1.49, "asymmetry": 0.1}, "Ag3": {"Vzz_1e21_V_per_m2": 9.41, "asymmetry": 0.22}, "Ba": {"Vzz_1e21_V_per_m2": 2.49, "asymmetry": 0.08, "isotope": "137Ba", "quadrupole_coupling_size_MHz": 14.2, "highest_NQR_line_MHz": 7.11}, "Am": {"Vzz_1e21_V_per_m2": null}, "S1": {"Vzz_1e21_V_per_m2": 2.92, "asymmetry": 0.16, "Vzz_axis": "towards a neighbouring Ag", "isotope": "33S", "quadrupole_coupling_size_MHz": 4.91, "highest_NQR_line_MHz": 2.46}, "S2": {"Vzz_1e21_V_per_m2": 4.25, "asymmetry": 0.31, "Vzz_axis": "at 18° to its shortest bond (to Ag)", "isotope": "33S", "quadrupole_coupling_size_MHz": 7.13, "highest_NQR_line_MHz": 3.62}, "S3": {"Vzz_1e21_V_per_m2": -1.86, "asymmetry": 0.43, "Vzz_axis": "at 72° to its shortest bond (to Ag)", "isotope": "33S", "quadrupole_coupling_size_MHz": 3.13, "highest_NQR_line_MHz": 1.61}}}, "ground_state": {"method": "r²SCAN", "program": "dft", "energy_above_hull_meV_per_atom": 0, "magnetic_order": "ferromagnetic", "kind_of_order_is_decided_in_this_method": false}, "notes_on_the_results": {"notes": ["In 10²¹ V/m², Vzz comes out as −12.1 (asymmetry 0.52) at Am. That isn't given as a value, since the f shell may be partly filled, and this calculation can't be relied on for which of its orbitals are filled.", "By Löwdin's projections, S1's p orbital along the axis of Vzz holds 1.57 electrons, and the two across it 1.59 each on average; S2's p orbital along the axis of Vzz holds 1.58 electrons, and the two across it 1.67 each on average; S3's p orbital along the axis of Vzz holds 1.63 electrons, and the two across it 1.61 each on average. These counts move charge from anions to cations, so they compare only between sites with like neighbours, and to about 0.03 electron. In our tests an imbalance of under 0.2 electron followed the gradient poorly.", "At Ag1, Ag2, Ag3 and Ba, a coarser mesh of k-points may change the gradient by up to a quarter, or by 0.04 × 10²¹ V/m² where it is small.", "The remaining notes are on the crystal's structure and ground state.", "The magnetic order is undecided, since the lowest states are too close to rank with confidence.", "The ground state's bands, in r²SCAN, touch or overlap only slightly, and that functional can close a real gap.", "Spin–orbit coupling takes the ground state's density of states at the Fermi level from 0.15 to 0.18 per eV per atom."]}, "run_times": {"this_property": ["r²SCAN single point with electric field gradients, 2 runs (14 atoms, spin-polarised): 49 s (288 k-points) and 1.7 min (600 k-points) on 16 vCPUs (AMD EPYC).", "r²SCAN single point (14 atoms, 320 k-points, spin-polarised): 3.0 min on 16 vCPUs (Intel Xeon).", "Together these used 89 vCPU-minutes."]}}